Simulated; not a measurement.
{"material": "amorphous Hf₀.₉Al₀.₁O₁.₉₅ on Si", "family": "amorphous insulators on silicon, germanium and other cubic channels", "design": {"channel": "Si", "host": "Hf", "guest": "Al", "share": 0.1, "nitrogen": 0}, "what": "one cell of amorphous Hf₀.₉Al₀.₁O₁.₉₅", "formula": "Al4Hf31O68", "method": "Quenched from the melt with the learned potential PET-MAD, which also gave the vibrations, and relaxed with its cell in r²SCAN (our DFT code). The gap with vibrations is from one snapshot, so its difference from the gap at rest is noisy. A gap is at Γ. It passes over one filled level for every 20 anions, and up to as many empty ones that are spread over fewer than ten atoms. The optical permittivity is from r²SCAN in VASP.", "check_against_measurements": {"summary": "This method failed its check, against internal photoemission from one group on 12 channels and photoemission from seven groups on silicon. Between channels, a change in the insulator's conduction edge over the channel's valence edge was 0.68 eV off (root mean square), where 0.5 was allowed and predicting no change gives 0.70. A change of insulator was 0.69 eV off for electrons, against 0.64, and 0.87 for holes, against 0.92. Without silica, both were about twice as far off as predicting no change. Against internal photoemission, the conduction edges of insulators other than silica lay 0.5 eV too low on silicon, on average, and 0.5 eV too high on germanium. Barriers for holes were 0.7 eV too high on average, and Al₂O₃'s and HfO₂'s on silicon 0.9 to 2.3 eV too high. Nine of the alloy channels weren't compared, SiGe among them. The channel's gap, which the barrier for electrons subtracts, is unchecked, as are the density, the permittivity and the bonds.", "properties": {}}, "caveats": ["By our own rule, a cell is partly crystallised if its cations' strongest Bragg peak is over half a perfect crystal's. Glassy ones have 0.15 to 0.4 of it, and some lie between.", "The hybrid's gaps of these glasses can miss those of real films by about 2 eV either way. Silica's is 9.9 eV against a measured 8.9 (Afanas'ev and Stesmans, 2000)."], "quench_ps": 14.4, "partly_crystallised": false, "density_g_cm3": 8.435, "optical_permittivity_zz": 3.957, "gap_ev": {"r2scan": 4.796, "hse06": 5.893, "dielectric_dependent_pbe0": 6.679, "dielectric_dependent_pbe0_with_vibrations": 6.128}, "cations": {"Al": {"anions_around": 4.0, "median_bond_angstrom": 1.757}, "Hf": {"anions_around": 6.387, "median_bond_angstrom": 2.103}}, "largest_force_left_ev_angstrom": 0.051, "structure_from_learned_potential": {"lattice_angstrom": [[10.975, 0.0, 0.0], [0.0, 10.975, 0.0], [0.0, 0.0, 10.975]], "sites_fractional": [["Al", 0.7032, 0.7937, 0.4647], ["O", 0.0029, 0.3124, 0.2503], ["Hf", 0.4026, 0.6845, 0.0294], ["Hf", 0.7114, 0.4913, 0.372], ["Hf", 0.812, 0.6179, 0.8469], ["Hf", 0.9385, 0.2899, 0.4335], ["O", 0.3404, 0.6717, 0.5673], ["O", 0.8791, 0.4602, 0.4683], ["O", 0.3218, 0.1404, 0.8843], ["O", 0.7123, 0.7794, 0.8543], ["O", 0.0666, 0.9307, 0.3263], ["O", 0.1523, 0.8923, 0.6125], ["Hf", 0.1577, 0.4237, 0.295], ["O", 0.3879, 0.6409, 0.2093], ["Hf", 0.7389, 0.0817, 0.9971], ["O", 0.2096, 0.9153, 0.8595], ["O", 0.9175, 0.141, 0.9543], ["Hf", 0.7389, 0.3565, 0.7103], ["O", 0.2634, 0.3869, 0.9014], ["Hf", 0.4837, 0.285, 0.5544], ["Al", 0.7415, 0.1869, 0.2736], ["Hf", 0.2809, 0.7999, 0.7013], ["O", 0.8673, 0.1231, 0.3507], ["O", 0.2852, 0.5276, 0.3844], ["O", 0.7523, 0.3099, 0.3703], ["O", 0.1322, 0.4222, 0.7142], ["Hf", 0.4545, 0.4665, 0.2353], ["O", 0.098, 0.158, 0.754], ["O", 0.5301, 0.5523, 0.3792], ["O", 0.6134, 0.0961, 0.2421], ["O", 0.7468, 0.924, 0.0913], ["Hf", 0.3854, 0.9586, 0.9392], ["O", 0.7765, 0.6561, 0.0322], ["O", 0.6274, 0.4223, 0.1989], ["Hf", 0.0827, 0.0649, 0.9177], ["Hf", 0.1369, 0.5209, 0.8784], ["O", 0.2972, 0.3676, 0.1833], ["O", 0.734, 0.6411, 0.4972], ["O", 0.7524, 0.9097, 0.3592], ["Hf", 0.3983, 0.6942, 0.3915], ["Hf", 0.26, 0.286, 0.7367], ["O", 0.2436, 0.7918, 0.3333], ["Hf", 0.0665, 0.7363, 0.3372], ["O", 0.4311, 0.9456, 0.2645], ["O", 0.4466, 0.3084, 0.7529], ["Hf", 0.0981, 0.7989, 0.9864], ["O", 0.108, 0.3742, 0.4603], ["O", 0.5489, 0.0466, 0.9891], ["O", 0.6032, 0.1692, 0.6621], ["O", 0.3797, 0.9099, 0.567], ["Hf", 0.2366, 0.952, 0.2188], ["Hf", 0.2285, 0.0312, 0.5257], ["O", 0.3068, 0.8487, 0.0759], ["O", 0.1874, 0.6446, 0.7375], ["O", 0.2646, 0.0829, 0.3543], ["O", 0.9877, 0.6411, 0.9223], ["O", 0.1239, 0.2121, 0.0252], ["Hf", 0.8252, 0.8961, 0.7528], ["O", 0.3174, 0.1563, 0.6135], ["O", 0.1112, 0.9672, 0.0767], ["O", 0.9703, 0.9052, 0.8807], ["Hf", 0.2146, 0.5265, 0.5721], ["Hf", 0.5392, 0.9956, 0.6076], ["O", 0.7319, 0.0292, 0.8262], ["O", 0.8328, 0.4284, 0.0272], ["O", 0.7828, 0.2164, 0.123], ["O", 0.6904, 0.2624, 0.8797], ["O", 0.682, 0.8797, 0.6022], ["O", 0.4068, 0.7858, 0.8634], ["Hf", 0.9061, 0.6154, 0.561], ["O", 0.0531, 0.124, 0.5026], ["Hf", 0.6043, 0.9059, 0.2369], ["Al", 0.981, 0.1379, 0.6479], ["O", 0.0566, 0.4468, 0.0378], ["Hf", 0.9267, 0.5785, 0.1158], ["O", 0.5558, 0.7909, 0.0888], ["Hf", 0.5276, 0.173, 0.8391], ["O", 0.2223, 0.6491, 0.9816], ["O", 0.6741, 0.4924, 0.8422], ["O", 0.4556, 0.31, 0.3603], ["Hf", 0.436, 0.1371, 0.2938], ["O", 0.4941, 0.2841, 0.0099], ["O", 0.0793, 0.6282, 0.495], ["Hf", 0.9563, 0.2901, 0.0707], ["O", 0.0637, 0.5675, 0.2552], ["O", 0.3309, 0.3877, 0.5873], ["O", 0.0149, 0.7516, 0.1446], ["O", 0.9204, 0.7822, 0.4504], ["O", 0.8168, 0.5787, 0.2586], ["O", 0.8646, 0.4942, 0.7106], ["O", 0.8817, 0.7245, 0.707], ["Al", 0.6968, 0.791, 0.013], ["O", 0.9027, 0.999, 0.6203], ["O", 0.8768, 0.2557, 0.6214], ["Hf", 0.9239, 0.9719, 0.4308], ["O", 0.6301, 0.3958, 0.5736], ["O", 0.3323, 0.1029, 0.1299], ["O", 0.5604, 0.7916, 0.385], ["Hf", 0.6389, 0.4075, 0.0092], ["O", 0.5028, 0.1082, 0.4649], ["O", 0.4921, 0.5249, 0.0358], ["Hf", 0.3081, 0.2617, 0.0312], ["O", 0.4715, 0.0012, 0.7741]]}, "structure_after_r2scan": {"lattice_angstrom": [[10.867, -0.223, -0.028], [-0.223, 11.141, -0.033], [-0.028, -0.033, 10.946]], "sites_fractional": [["Al", 0.702, 0.7932, 0.4619], ["O", 0.999, 0.3139, 0.2502], ["Hf", 0.4019, 0.6822, 0.0284], ["Hf", 0.7091, 0.4899, 0.3723], ["Hf", 0.8106, 0.6192, 0.8431], ["Hf", 0.9338, 0.2961, 0.4378], ["O", 0.341, 0.6741, 0.5639], ["O", 0.8751, 0.4613, 0.4721], ["O", 0.3157, 0.1376, 0.8927], ["O", 0.7115, 0.776, 0.8539], ["O", 0.0674, 0.9292, 0.3216], ["O", 0.1541, 0.885, 0.6098], ["Hf", 0.1525, 0.4283, 0.2911], ["O", 0.3848, 0.6381, 0.2056], ["Hf", 0.7382, 0.08, 0.9885], ["O", 0.2101, 0.9115, 0.8546], ["O", 0.9178, 0.1435, 0.9425], ["Hf", 0.7381, 0.3536, 0.711], ["O", 0.2562, 0.3839, 0.9039], ["Hf", 0.4808, 0.2869, 0.5564], ["Al", 0.7486, 0.1823, 0.2756], ["Hf", 0.2824, 0.796, 0.697], ["O", 0.8676, 0.1248, 0.363], ["O", 0.2861, 0.5268, 0.3837], ["O", 0.7521, 0.3107, 0.3634], ["O", 0.1292, 0.4192, 0.7117], ["Hf", 0.4513, 0.4679, 0.2352], ["O", 0.1022, 0.1572, 0.7535], ["O", 0.5295, 0.5538, 0.3773], ["O", 0.6175, 0.0917, 0.2492], ["O", 0.7475, 0.9258, 0.0847], ["Hf", 0.3845, 0.9541, 0.9357], ["O", 0.7751, 0.654, 0.0311], ["O", 0.6237, 0.425, 0.1987], ["Hf", 0.0829, 0.0636, 0.9178], ["Hf", 0.133, 0.5177, 0.8758], ["O", 0.2899, 0.3748, 0.1807], ["O", 0.7331, 0.6433, 0.494], ["O", 0.7578, 0.9068, 0.3562], ["Hf", 0.3954, 0.6932, 0.3874], ["Hf", 0.2579, 0.2916, 0.7374], ["O", 0.243, 0.7892, 0.3317], ["Hf", 0.0631, 0.737, 0.3353], ["O", 0.433, 0.9439, 0.2579], ["O", 0.4464, 0.3157, 0.7584], ["Hf", 0.1028, 0.7981, 0.9841], ["O", 0.1055, 0.3796, 0.4595], ["O", 0.5467, 0.0522, 0.9924], ["O", 0.6055, 0.1824, 0.6708], ["O", 0.387, 0.9163, 0.5752], ["Hf", 0.2378, 0.9505, 0.2196], ["Hf", 0.2329, 0.0308, 0.536], ["O", 0.302, 0.8452, 0.0734], ["O", 0.1864, 0.6398, 0.7336], ["O", 0.275, 0.0678, 0.3659], ["O", 0.9871, 0.6377, 0.9199], ["O", 0.1195, 0.209, 0.0326], ["Hf", 0.8251, 0.894, 0.7509], ["O", 0.3242, 0.1624, 0.6187], ["O", 0.1163, 0.9679, 0.0721], ["O", 0.9692, 0.9055, 0.8807], ["Hf", 0.2128, 0.5245, 0.5693], ["Hf", 0.5497, 0.0034, 0.6155], ["O", 0.727, 0.0231, 0.8174], ["O", 0.8277, 0.4242, 0.0363], ["O", 0.7907, 0.2028, 0.1247], ["O", 0.69, 0.261, 0.8866], ["O", 0.6809, 0.8794, 0.5992], ["O", 0.4076, 0.7881, 0.8601], ["Hf", 0.9052, 0.6189, 0.5598], ["O", 0.0623, 0.121, 0.5056], ["Hf", 0.6062, 0.9059, 0.2342], ["Al", 0.9829, 0.1392, 0.6462], ["O", 0.0533, 0.4462, 0.0352], ["Hf", 0.925, 0.5758, 0.1146], ["O", 0.5562, 0.7895, 0.0862], ["Hf", 0.5191, 0.1807, 0.8452], ["O", 0.2219, 0.6471, 0.9764], ["O", 0.6748, 0.4866, 0.8396], ["O", 0.4519, 0.3078, 0.3608], ["Hf", 0.4431, 0.1335, 0.3003], ["O", 0.49, 0.2869, 0.0131], ["O", 0.0789, 0.6273, 0.491], ["Hf", 0.9547, 0.288, 0.0691], ["O", 0.0656, 0.5702, 0.2505], ["O", 0.3312, 0.3916, 0.5886], ["O", 0.0182, 0.751, 0.1414], ["O", 0.9233, 0.7848, 0.4532], ["O", 0.8204, 0.5802, 0.2619], ["O", 0.8672, 0.4961, 0.7111], ["O", 0.88, 0.7261, 0.7054], ["Al", 0.6998, 0.7882, 0.0126], ["O", 0.9042, 0.9995, 0.6203], ["O", 0.8802, 0.2553, 0.6228], ["Hf", 0.9292, 0.9722, 0.4304], ["O", 0.634, 0.3971, 0.5717], ["O", 0.3277, 0.1124, 0.1449], ["O", 0.5597, 0.7904, 0.3791], ["Hf", 0.6349, 0.4117, 0.0093], ["O", 0.5109, 0.1118, 0.4727], ["O", 0.4915, 0.5285, 0.0318], ["Hf", 0.3025, 0.2605, 0.0366], ["O", 0.4701, 0.0099, 0.7769]]}, "run_times": ["r²SCAN and HSE06 on the channel's crystal in our DFT code (8 atoms): 26 s on 16 vCPUs (Intel Xeon).", "melt, quench and vibrations of the glass with PET-MAD, 6 runs (103 atoms): 2,058 to 2,235 s each on 4 vCPUs (AMD EPYC).", "r²SCAN relaxation of the glass in our DFT code, 6 runs (103 atoms): 117 to 565 s each on 16 vCPUs (AMD EPYC, Intel Xeon).", "levels of the glass in our DFT code, once with HSE06 and twice with dielectric-dependent PBE0, 6 runs (103 atoms): 446 to 1,844 s each on 16 vCPUs (AMD EPYC, Intel Xeon).", "melt and quench of the insulator on the channel with PET-MAD, 10 runs (216 atoms): 785 to 1,199 s each on 16 vCPUs (AMD EPYC, Intel Xeon).", "r²SCAN relaxation of the stack in our DFT code, 10 runs (216 atoms): 155 to 498 s each on 16 vCPUs (AMD EPYC, Intel Xeon)."]}